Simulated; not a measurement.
{"formula": "Cu4HfTe4", "space_group": "I-42m", "property": "band gap", "method": {"name": "HSE06, without phonons or spin–orbit coupling, but for the values that name the coupling", "program": "dft", "known_error": "In our tests on nine compounds of Cu with an early transition metal, HSE06 was usually too wide, by 0.3 eV on average, and in two such oxides of Ag it was within 0.25."}, "notes": ["HSE06's band edges were sought on its k-mesh, at points where the ground state's bands lie at or near their edges, and where its own levels pointed to a narrower gap. So a place that symmetry doesn't fix is usually taken from those bands, and is only rough.", "The change that spin–orbit coupling makes to the gap is from HSE06 made self-consistent with it.", "Coordinates of k are in the reciprocal axes of the conventional cell."], "structure": {"cell": {"a": 5.973, "c": 12.214}, "sites": [["Cu", "4c", 0, 0.5, 0], ["Cu", "4e", 0, 0, 0.2327], ["Hf", "2a", 0, 0, 0], ["Te", "8i", 0.2357, 0.2357, 0.3721]], "relaxed_in": "r²SCAN+rVV10", "starting_structure": "a calculated one from the Alexandria database"}, "values": {"band_gap_eV": 2.02, "gap_type": "indirect", "valence_top_at": "Γ", "conduction_bottom_at": "near k = (0.2, 0, 1)", "least_direct_gap_eV": 2.24, "least_direct_gap_at": "near k = (0, 0, 0.32)", "band_gap_with_spin_orbit_eV": 1.87, "least_direct_gap_with_spin_orbit_eV": 2.14}, "ground_state": {"method": "r²SCAN+rVV10", "program": "dft", "energy_above_hull_meV_per_atom": 54, "band_gap_eV": 1.37, "band_gap_with_spin_orbit_eV": 1.28, "magnetic_order": "none"}, "run_times": {"this_property": ["HSE06 single point with band energies, 2 runs (9 atoms): 21 s (16 k-points, bands at 3 k-points) and 59 s (75 k-points, bands at 7 k-points) on 16 vCPUs (AMD EPYC).", "HSE06+SOC single point with band energies (9 atoms, 16 k-points, bands at 3 k-points): 4.1 min on 16 vCPUs (AMD EPYC).", "Together these used 86 vCPU-minutes."]}}